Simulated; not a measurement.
{"formula": "Cu2GaCrO4", "space_group": "P-3m1", "property": "band gap and magnetic moments under pressure", "method": {"name": "r²SCAN+U (U = 1 eV on Cr), from cells of slightly less and more volume with the shape and atoms relaxed, at 0 K", "program": "dft", "known_error": "In our tests of r²SCAN on nine mostly stiff crystals without moments, the gap's dE/d ln V was on average 1.0 eV from the measured one and its dE/dP 7 meV per GPa, though a soft crystal's error per GPa can be many times that, and those tests say nothing of a magnet's slopes."}, "notes": ["The remaining notes are on the crystal's structure and ground state.", "In our tests on oxides, the gap in r²SCAN with a U missed measured ones by 0.5 eV on average, and was about as often too wide as too narrow.", "r²SCAN+U can choose the wrong magnetic order, or give one to a crystal that really has none."], "caution": "The crystal's structure or ground state is in some doubt; see the notes after the results.", "structure": {"cell": {"a": 2.969, "c": 11.415}, "sites": [["Cu", "2d", "1/3", "2/3", 0.2505], ["Ga", "1a", 0, 0, 0], ["Cr", "1b", 0, 0, 0.5], ["O", "2d", "1/3", "2/3", 0.0883], ["O", "2d", "1/3", "2/3", 0.4112]], "relaxed_in": "r²SCAN+U (U = 1 eV on Cr)", "starting_structure": "a calculated one from the Open Quantum Materials Database"}, "values": {"gap_slope_with_pressure_meV_per_GPa": 24.6, "gap_slope_with_log_volume_eV": -4.02, "least_direct_gap_slope_with_log_volume_eV": -3.97, "log_moment_slope_with_log_volume": 0.25, "hydrostatic_bulk_modulus_GPa": 163}, "ground_state": {"method": "r²SCAN+U", "program": "dft", "energy_above_hull_meV_per_atom": 0, "band_gap_eV": 1.7, "magnetic_order": "antiferromagnetic"}, "notes_on_the_results": {"notes": ["With 2% less and more volume (steps of 0.02 in ln V), and the shape and atoms relaxed, in the same magnetic order, the pressure changes by +3.39 and −3.14 GPa, which is a bulk modulus of 163 GPa. Each 1% of volume changes a by 0.45% and c by 0.11%.", "The r²SCAN+U gap changes by +79 meV when squeezed and by −82 meV when stretched, so dE/d ln V is −4.02 eV and dE/dP is 24.6 meV per GPa.", "The least direct gap changes by +78 meV when squeezed and by −81 meV when stretched, so its dE/d ln V is −3.97 eV and its dE/dP is 24.3 meV per GPa.", "The integral of the spin density's size, which is 0.38 μB per atom, changes by −0.51% when squeezed and by +0.51% when stretched, so d ln m/d ln V is 0.25.", "The remaining notes are on the crystal's structure and ground state.", "In its magnetic order, a distortion shifts atoms by up to 0.01 Å, which is averaged out in the structure that is given."]}, "run_times": {"this_property": ["r²SCAN+U relaxation in a fixed cell, 7 runs (32 atoms, 120 k-points, spin-polarised): from 36 s (1 step) to 70 s (4 steps) on 16 vCPUs (AMD EPYC), summing to 6.1 min.", "r²SCAN+U single point with band energies, 3 runs (32 atoms, 120 k-points, bands at 34 k-points, spin-polarised): 37 to 39 s each on 16 vCPUs (AMD EPYC), summing to 1.9 min.", "Together these used 2.1 vCPU-hours."]}}